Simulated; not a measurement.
{"formula": "Cs2ThBr2Cl4", "space_group": "C2/m", "property": "relaxed structure and formation energy", "method": {"name": "r²SCAN+rVV10", "program": "our DFT code"}, "notes": ["A learned potential took the relaxation's first steps, and DFT finished it. No distortion of lower symmetry was looked for, except any that an order of spins or orbitals brings, so the crystal may be unstable against one.", "The values with spin–orbit coupling rest on a further run, with no atom moved. All the others leave it out. In our tests on ThN and ThTe, the coupling raised the formation energy by 0.01 eV per atom in our DFT code, but by 0.06 and 0.03 in VASP.", "The hull is built from a list of measured and predicted phases of these elements, in the same method. Most of those were relaxed by a learned potential and then loosely by DFT, which in a few left the potential's cell as it was.", "In our tests the cohesive energies of Th to Cm missed by up to 1 eV per atom.", "The formation energy is relative to bcc Cs, fcc Th, solid Br₂ and Cl₂ molecules.", "Our list of phases has no other structure of this formula, so none was compared.", "Thorium has no stable isotope, so this crystal is radioactive.", "The gap of a halide in r²SCAN+rVV10 is typically 25 to 35% too narrow, by our tests."], "values": {"formation_energy_eV_per_atom": -2.399, "energy_above_hull_meV_per_atom": 11, "cohesive_energy_eV_per_atom": 4.19, "band_gap_eV": 4.83, "gap_is_direct": false, "least_direct_gap_eV": 4.86, "density_g_per_cm3": 4.29, "volume_Å3_per_atom": 34.41, "magnetic_order": "none", "formation_energy_with_spin_orbit_eV_per_atom": -2.399, "band_gap_with_spin_orbit_eV": 4.74, "least_direct_gap_with_spin_orbit_eV": 4.74, "dimensions_of_bonding": 3, "is_polar": false, "nearest_neighbours_Å": {"Th–Cl": 2.68, "Th–Br": 2.85, "Cs–Cl": 3.65}, "neighbours": {"Cs": "8 Cl at 3.65 to 3.97 Å and 4 Br (1 at 3.73, 1 at 3.75 and 2 at 3.80 Å) [CsCl₈Br₄ anticuboctahedron]", "Th": "4 Cl at 2.68 Å and 2 Br at 2.85 Å [ThCl₄Br₂ octahedron, angles 87 to 93°]", "Br": "1 Th at 2.85 Å and 4 Cs (1 at 3.73, 1 at 3.75 and 2 at 3.80 Å)", "Cl": "1 Th at 2.68 Å and 4 Cs at 3.65 to 3.97 Å"}, "lowest_mixture_of_other_formulas": [{"formula": "Cs2ThCl6", "space_group": "Cmcm", "share_of_atoms": 0.667, "formation_energy_eV_per_atom": -2.572, "structure_is_from": "our own calculations"}, {"formula": "Cs2ThBr6", "space_group": "P-3m1", "share_of_atoms": 0.333, "formation_energy_eV_per_atom": -2.087, "structure_is_by_analogy": true}], "energy_above_that_mixture_meV_per_atom": 11}, "structure": {"cell": {"a": 13.421, "b": 7.588, "c": 6.084, "beta": 91.28}, "sites": [["Cs", "4i", 0.3398, 0, 0.2623], ["Th", "2a", 0, 0, 0], ["Br", "4i", 0.1775, 0, 0.7525], ["Cl", "8j", 0.0816, 0.2567, 0.2462]], "relaxed_in": "r²SCAN+rVV10", "before_relaxation": {"source": "a calculated one from the Alexandria database", "space_group": "C2/m", "cell": {"a": 13.856, "b": 7.809, "c": 6.41, "beta": 91.21}, "sites": [["Cs", "4i", 0.3395, 0, 0.2673], ["Th", "2a", 0, 0, 0], ["Br", "4i", 0.1744, 0, 0.7664], ["Cl", "8j", 0.0782, 0.2495, 0.2371]]}}, "notes_on_the_results": {"notes": ["No moments survive from a start with parallel spins.", "The band gap is indirect, from a point near k = (0.41, 0.37, −0.31) to the zone-boundary point k = (0, 0, 0.5). The least direct gap lies at a point near k = (0.24, 0.29, −0.33). Here k is in the reciprocal axes of the conventional cell."], "on_the_method": {"known_error": "On compounds with a large volume per atom in our tests, it missed measured formation enthalpies by 0.06 eV per atom and volumes by 1.7% on average. Its competing phases and elements may have used any of our builds. Put on one zero, their energies agreed within 0.13 meV per atom in nine of ten, but about one magnetic run in fifty ended in another state."}}, "run_times": {"relaxation_and_ground_state": ["The learned potential PET-MAD, first guess at the structure, which DFT may not use (9 atoms): 12 s on 4 vCPUs (AMD EPYC).", "Our DFT code, r²SCAN+rVV10 single point, 3 runs (9 atoms): from 9 s (24 k-points) to 17 s (120 k-points) on 4 vCPUs (Intel Xeon), summing to 40 s.", "Our DFT code, r²SCAN+rVV10 relaxation (9 atoms, 30 k-points, 7 steps): 10 s on 16 vCPUs (AMD EPYC).", "Our DFT code, r²SCAN+rVV10 single point with band energies (9 atoms, 30 k-points, bands at 68 k-points): 17 s on 16 vCPUs (Intel Xeon).", "Our DFT code, r²SCAN+rVV10 single point with band energies, 2 runs (9 atoms, 30 k-points): 12 s (bands at 30 k-points) and 16 s (bands at 36 k-points) on 4 vCPUs (Intel Xeon).", "Our DFT code, r²SCAN+rVV10+SOC single point with band energies (9 atoms, 24 k-points, bands at 13 k-points): 14 s on 16 vCPUs (Intel Xeon).", "Together these used 16 vCPU-minutes."]}}